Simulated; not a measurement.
{"material": "amorphous SiO₂/largely crystalline HfO₂ with an oxide layer of 50% Gd and 50% Y", "family": "dipole layers between amorphous silica and largely crystalline hafnia", "design": {"dopant": "Y", "codopant": "Gd", "share": 50}, "added_cations_1e14_per_cm2": {"Gd": 3.63, "Y": 3.63}, "method": "Learned potentials made this structure. NEP89 quenched the two films, and PET-MAD relaxed them, and then, with every mass set to 25 u, melted the middle of the stack at 5000 K, held it at 3200 K for 4.5 ps, cooled it to 1400 K in 9 ps and then to 100 K, and relaxed it. r²SCAN in VASP at 420 eV (PAW, Γ point, dipole correction) then relaxed it for up to 12 steps, towards 0.12 eV/Å. Atoms tagged 0 stayed where the potentials put them, and those tagged 2 moved as one body. A threshold shift is the vacuum step of a blank, which is the same stack with a layer of HfO₂, less this stack's. The learned potential is poor for open 4f shells, so it melted Y in place of Gd, and only the DFT relaxation tells the two apart. There Gd is trivalent, with its 4f electrons held in the core, so their levels are left out of the gap. Our DFT code has no PAW file of Eu, Gd or Yb with 4f in the core, so VASP calculated these cells. The undoped ones are our DFT code's.", "check_against_measurements": "This method missed its check: for six elements, differences between mean shifts were 0.32 V off, where 0.25 was allowed and predicting no change gives 0.44. That supports a large change's direction, and not its size. The other quantities are unchecked. Measured with Gd alone, in other stacks: about −0.35 V from a cap of unknown dose, though +0.11 V without the gate's silicon overlayer (Caraveo-Frescas et al., Applied Physics Letters, 2012). Measured with Y alone, in other stacks: −0.14 V for 0.1 nm of its oxide, and −0.22 V for 0.7 nm (Zheng et al., IEEE Transactions on Electron Devices, 2022).", "limits": "There is no silicon channel, gate metal or fixed charge, and the layer was put at the interface by hand. The potentials have no explicit long-range electrostatics. PET-MAD's energies favour large dipoles more than r²SCAN's do, so it probably exaggerates differences between layers. The slab's free faces can set its gap. The melt's height is fixed by an assumed volume for each oxide, which the added thickness mostly repeats.", "note": "This is one small glass. Its step scatters from glass to glass by 0.6 to 1.2 V, depending on the layer, so only the mean of many is a prediction. A state's shares are of its weight inside VASP's PAW spheres, and another division would give other shares.", "zero_of_the_shifts": "The blank only adds HfO₂ to HfO₂, which should shift nothing, yet its vacuum step lies 0.26 ± 0.05 V from that of the stack with no layer, for an unknown cause. So the zero of these shifts is unsure by about that much, and those from the blank were mostly more negative than the measured ones.", "threshold_shift_of_all_cells_V": {"mean": -0.5, "standard_error": 0.072, "cells": 128, "mean_from_the_stack_with_no_layer": -0.236}, "r2SCAN": {"vacuum_step_hafnia_less_silica_eV": -0.671, "slab_gap_eV": 4.233, "highest_filled_state_shares": {"Si": 0.0, "O": 0.89, "Hf": 0.08, "Y": 0.03, "Gd": 0.01}, "lowest_empty_state_shares": {"Si": 0.0, "O": 0.15, "Hf": 0.85, "Y": 0.0, "Gd": 0.0}, "threshold_shift_V": -1.108, "largest_force_left_eV_per_angstrom": 0.146, "dopants": {"Gd": {"effective_coordination_number": 5.06, "oxygen_bond_angstrom": 2.244, "share_of_its_oxygens_on_Si": 0.32, "share_of_its_oxygens_on_Hf": 0.63}, "Y": {"effective_coordination_number": 5.38, "oxygen_bond_angstrom": 2.28, "share_of_its_oxygens_on_Si": 0.47, "share_of_its_oxygens_on_Hf": 0.41}}, "Si_O_Si_bridges": 43, "oxygens_on_one_Si": 10, "O_O_bonds": 0}, "structure_from_the_learned_potentials": {"cell_angstrom": [10.5, 10.5, 29.0], "elements": "Si O O Si O O O O O O O O O O Si O O O O Si O Si O Si O O O Si O O Si O Si Si O O O O O Si O O Si Si Si Si Si O O O O O O Si Si O O O Si Si Si Si O O O O O O Si Si O O O O O Hf O O Hf Hf O O O Hf Hf O Hf O Hf O O Hf O O O O O O O O O O Hf Hf O Hf O Hf Hf Hf O O Hf O O O O O O O O Hf O O O O O O Hf O O Hf O Hf Hf O Hf O Hf Hf Hf O O O Y Gd Y O O Gd O O O O O Gd O Gd O O O Y Y O", "tags": "01100000110010110111111101010010011001101110101111100110110000110000011012222112121222122211122222122121112111112111221112112121122211112221212211111111111111111111", "positions_angstrom": [[5.218, 5.362, 8.09], [0.916, 8.406, 10.092], [8.854, 3.341, 9.493], [4.324, 3.213, 6.202], [1.137, 1.319, 6.017], [6.629, 0.207, 6.22], [0.399, 10.289, 8.171], [4.559, 6.758, 7.531], [3.026, 3.894, 9.942], [8.735, 7.347, 17.655], [2.836, 3.386, 5.56], [2.194, 7.564, 6.747], [10.12, 9.433, 12.143], [7.838, 1.337, 8.337], [1.568, 3.478, 9.386], [8.485, 5.84, 9.938], [4.456, 1.588, 6.33], [8.979, 9.146, 9.778], [6.959, 4.615, 11.704], [7.867, 0.283, 16.244], [5.716, 5.537, 9.619], [4.364, 9.869, 9.574], [2.343, 8.953, 12.19], [6.294, 3.174, 12.007], [0.028, 6.51, 5.599], [10.278, 2.883, 12.899], [10.154, 7.907, 7.752], [0.876, 8.378, 11.704], [5.563, 3.87, 5.325], [4.366, 4.037, 7.624], [1.016, 2.418, 12.013], [4.326, 9.26, 6.379], [7.028, 4.199, 6.027], [9.461, 4.803, 9.179], [1.601, 0.969, 12.411], [3.38, 8.829, 8.743], [7.637, 2.713, 6.235], [5.391, 9.085, 10.563], [6.671, 2.822, 13.537], [1.472, 2.885, 6.296], [6.876, 7.175, 11.385], [7.547, 9.605, 12.035], [6.276, 8.588, 11.833], [0.607, 7.782, 6.429], [3.421, 4.174, 11.484], [0.201, 0.11, 6.55], [8.864, 9.954, 11.176], [4.664, 3.263, 11.977], [10.396, 6.829, 15.33], [7.344, 4.36, 16.033], [3.786, 0.217, 13.502], [1.792, 2.91, 7.888], [9.182, 0.542, 6.239], [7.001, 5.783, 10.613], [8.071, 1.978, 9.808], [9.522, 5.233, 7.648], [6.751, 2.226, 10.737], [0.948, 2.359, 10.385], [10.381, 8.952, 8.984], [7.81, 1.194, 6.735], [5.103, 0.162, 6.772], [3.623, 8.076, 7.318], [0.545, 4.75, 9.578], [8.969, 1.004, 10.777], [5.194, 0.178, 8.379], [0.514, 9.245, 5.715], [6.644, 5.122, 7.322], [0.252, 3.848, 5.823], [9.777, 5.136, 6.061], [2.924, 0.042, 12.189], [0.594, 7.049, 12.506], [8.309, 4.967, 5.34], [4.04, 1.835, 19.372], [5.567, 8.45, 21.85], [5.568, 5.731, 21.666], [2.07, 6.985, 23.247], [2.069, 5.732, 21.666], [7.328, 4.602, 19.994], [9.118, 6.152, 19.532], [5.565, 1.73, 23.239], [7.412, 9.748, 20.017], [3.815, 0.437, 23.604], [3.762, 9.776, 20.023], [7.316, 9.568, 22.136], [0.317, 4.322, 22.153], [2.064, 3.205, 21.857], [3.956, 8.56, 18.209], [7.314, 2.877, 23.673], [9.064, 1.73, 23.241], [9.067, 3.208, 21.86], [8.973, 0.298, 15.044], [3.576, 3.403, 18.154], [10.493, 3.471, 15.957], [7.316, 8.132, 23.669], [2.06, 0.481, 21.652], [9.071, 5.736, 21.672], [9.064, 0.483, 21.653], [2.069, 8.452, 21.849], [7.2, 7.116, 19.703], [0.315, 2.876, 23.675], [5.565, 0.479, 21.651], [9.498, 2.294, 18.577], [3.817, 4.32, 22.146], [2.181, 0.575, 19.426], [2.375, 5.948, 14.547], [5.573, 5.77, 19.536], [3.818, 8.133, 23.668], [1.986, 6.125, 19.566], [8.976, 0.647, 19.511], [0.346, 3.635, 17.898], [1.222, 9.325, 15.101], [1.76, 2.256, 18.406], [5.568, 6.984, 23.248], [2.198, 7.549, 18.094], [4.045, 7.099, 19.642], [2.697, 10.2, 17.714], [7.314, 0.435, 23.608], [3.82, 5.688, 23.62], [5.14, 6.095, 14.703], [7.146, 1.763, 19.495], [6.783, 9.617, 15.964], [3.818, 9.568, 22.132], [5.39, 4.414, 17.957], [3.775, 4.573, 20.009], [7.318, 5.688, 23.626], [0.265, 7.153, 19.812], [9.068, 8.454, 21.858], [0.327, 10.335, 19.858], [7.269, 8.542, 18.261], [5.567, 3.204, 21.854], [0.325, 5.689, 23.629], [2.064, 1.73, 23.24], [0.344, 4.605, 19.926], [5.574, 0.625, 19.644], [5.857, 7.872, 15.342], [9.015, 4.942, 14.187], [0.319, 9.57, 22.134], [0.312, 0.435, 23.609], [9.07, 6.987, 23.254], [8.7, 5.915, 15.952], [7.317, 4.322, 22.151], [5.715, 7.383, 17.436], [3.815, 2.878, 23.669], [0.322, 8.133, 23.668], [8.751, 2.808, 14.65], [3.617, 7.05, 13.258], [2.94, 0.13, 15.541], [3.502, 0.259, 10.653], [2.105, 3.654, 12.371], [1.817, 7.388, 16.042], [8.518, 10.241, 17.694], [7.363, 1.806, 16.381], [2.088, 4.857, 17.874], [3.932, 2.676, 16.302], [3.664, 5.717, 11.708], [7.504, 3.391, 18.084], [9.19, 4.929, 17.87], [5.415, 3.959, 15.232], [5.492, 8.414, 13.232], [7.806, 7.439, 15.004], [3.88, 8.586, 15.863], [0.551, 5.115, 13.691], [9.71, 8.798, 14.441], [5.573, 9.861, 18.157]]}, "structure_after_r2SCAN": {"cell_angstrom": [10.5, 10.5, 29.0], "elements": "Si O O Si O O O O O O O O O O Si O O O O Si O Si O Si O O O Si O O Si O Si Si O O O O O Si O O Si Si Si Si Si O O O O O O Si Si O O O Si Si Si Si O O O O O O Si Si O O O O O Hf O O Hf Hf O O O Hf Hf O Hf O Hf O O Hf O O O O O O O O O O Hf Hf O Hf O Hf Hf Hf O O Hf O O O O O O O O Hf O O O O O O Hf O O Hf O Hf Hf O Hf O Hf Hf Hf O O O Y Gd Y O O Gd O O O O O Gd O Gd O O O Y Y O", "tags": "01100000110010110111111101010010011001101110101111100110110000110000011012222112121222122211122222122121112111112111221112112121122211112221212211111111111111111111", "positions_angstrom": [[5.218, 5.362, 8.09], [0.944, 8.436, 10.066], [8.898, 3.325, 9.487], [4.324, 3.213, 6.202], [1.137, 1.319, 6.017], [6.629, 0.207, 6.22], [0.399, 10.289, 8.171], [4.559, 6.758, 7.531], [3.025, 3.961, 9.901], [8.774, 7.625, 17.38], [2.836, 3.386, 5.56], [2.194, 7.564, 6.747], [10.136, 9.301, 12.149], [7.838, 1.337, 8.337], [1.574, 3.519, 9.367], [8.469, 5.831, 9.94], [4.456, 1.588, 6.33], [8.977, 9.114, 9.773], [6.908, 4.578, 11.645], [7.86, 0.519, 16.06], [5.714, 5.564, 9.602], [4.36, 9.887, 9.552], [2.403, 9.068, 12.127], [6.287, 3.112, 11.93], [0.028, 6.51, 5.599], [10.287, 2.934, 12.838], [10.154, 7.907, 7.752], [0.983, 8.369, 11.677], [5.563, 3.87, 5.325], [4.366, 4.037, 7.624], [1.024, 2.452, 11.975], [4.326, 9.26, 6.379], [7.028, 4.199, 6.027], [9.461, 4.808, 9.183], [1.596, 1.0, 12.376], [3.38, 8.829, 8.743], [7.637, 2.713, 6.235], [5.404, 9.118, 10.524], [6.664, 2.815, 13.461], [1.472, 2.885, 6.296], [6.847, 7.183, 11.386], [7.57, 9.612, 12.019], [6.276, 8.625, 11.796], [0.607, 7.782, 6.429], [3.478, 4.126, 11.444], [0.201, 0.11, 6.55], [8.906, 9.911, 11.18], [4.663, 3.104, 11.836], [10.415, 6.988, 15.109], [7.398, 4.514, 15.777], [3.877, 0.396, 13.374], [1.792, 2.91, 7.888], [9.182, 0.542, 6.239], [6.98, 5.793, 10.615], [8.142, 1.945, 9.802], [9.522, 5.233, 7.648], [6.815, 2.158, 10.71], [0.966, 2.386, 10.352], [10.381, 8.952, 8.984], [7.81, 1.194, 6.735], [5.103, 0.162, 6.772], [3.623, 8.076, 7.318], [0.55, 4.787, 9.56], [9.056, 0.961, 10.761], [5.194, 0.178, 8.379], [0.514, 9.245, 5.715], [6.644, 5.122, 7.322], [0.252, 3.848, 5.823], [9.777, 5.136, 6.061], [2.964, 0.146, 12.112], [1.036, 6.956, 12.369], [8.309, 4.967, 5.34], [4.114, 2.114, 19.076], [5.61, 8.746, 21.571], [5.611, 6.027, 21.387], [2.113, 7.281, 22.968], [2.112, 6.028, 21.387], [7.337, 4.904, 19.735], [9.135, 6.442, 19.29], [5.608, 2.026, 22.96], [7.461, 10.017, 19.75], [3.858, 0.733, 23.325], [3.824, 10.084, 19.767], [7.359, 9.864, 21.857], [0.36, 4.619, 21.874], [2.107, 3.501, 21.578], [3.996, 8.85, 18.015], [7.357, 3.173, 23.394], [9.107, 2.026, 22.963], [9.11, 3.504, 21.582], [8.989, 0.619, 14.879], [3.575, 3.699, 17.94], [10.532, 3.894, 15.733], [7.359, 8.428, 23.391], [2.103, 0.777, 21.374], [9.114, 6.032, 21.393], [9.107, 0.779, 21.374], [2.112, 8.748, 21.57], [7.25, 7.396, 19.467], [0.358, 3.172, 23.396], [5.608, 0.775, 21.373], [9.546, 2.535, 18.264], [3.86, 4.616, 21.867], [2.23, 0.884, 19.185], [2.476, 5.921, 14.556], [5.606, 6.083, 19.246], [3.861, 8.429, 23.389], [2.025, 6.435, 19.341], [9.027, 0.916, 19.259], [0.363, 3.95, 17.71], [1.202, 9.469, 14.985], [1.779, 2.596, 18.252], [5.611, 7.28, 22.97], [2.218, 7.912, 17.967], [4.083, 7.382, 19.433], [2.741, 10.499, 17.502], [7.357, 0.731, 23.33], [3.863, 5.984, 23.342], [5.15, 6.273, 14.613], [7.218, 2.009, 19.308], [6.928, 9.727, 15.763], [3.861, 9.864, 21.853], [5.388, 4.689, 17.66], [3.817, 4.864, 19.738], [7.361, 5.985, 23.347], [0.284, 7.412, 19.569], [9.111, 8.75, 21.579], [0.382, 10.638, 19.594], [7.318, 8.802, 18.02], [5.61, 3.5, 21.575], [0.368, 5.985, 23.35], [2.107, 2.026, 22.961], [0.367, 4.88, 19.668], [5.628, 0.893, 19.378], [5.845, 8.023, 15.189], [9.021, 5.126, 13.916], [0.362, 9.866, 21.855], [0.355, 0.731, 23.33], [9.113, 7.283, 22.975], [8.726, 6.061, 15.683], [7.36, 4.618, 21.872], [5.736, 7.599, 17.304], [3.858, 3.174, 23.391], [0.365, 8.429, 23.389], [8.698, 3.007, 14.479], [3.538, 7.099, 13.124], [2.909, 0.302, 15.349], [3.507, 0.339, 10.569], [2.152, 3.651, 12.334], [1.838, 7.49, 15.936], [8.576, 10.494, 17.471], [7.242, 1.986, 16.218], [2.094, 5.205, 17.636], [3.849, 2.888, 16.128], [3.9, 5.613, 11.74], [7.518, 3.642, 17.877], [9.194, 5.203, 17.649], [5.37, 4.125, 15.089], [5.433, 8.531, 13.159], [7.776, 7.55, 14.786], [3.901, 8.78, 15.737], [0.638, 5.091, 13.725], [9.636, 9.021, 14.5], [5.626, 10.124, 17.892]]}, "run_times": ["melt and quench of 2 cells with the learned potential PET-MAD, 64 runs (164 atoms): 1,919 to 4,267 s each on 4 vCPUs (AMD EPYC, Intel Xeon).", "r²SCAN relaxation in VASP, 128 runs (164 atoms): 941 to 3,904 s each on 16 vCPUs (AMD EPYC, Intel Xeon).", "HSE06 single point in VASP, 4 runs (164 atoms): 1,253 to 2,311 s each on 16 vCPUs (AMD EPYC, Intel Xeon)."]}